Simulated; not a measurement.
{"formula": "Lu3AlO6", "space_group": "Cmc2_1", "property": "lattice thermal conductivity", "of": {"temperature_K": 300}, "method": {"name": "the phonons' Boltzmann equation with three-phonon, four-phonon and isotope scattering, and wave-like tunnelling between branches, on forces from r²SCAN", "program": "The DFT code, phono3py 4.13 and FourPhonon 1.3, with our own scripts for the force constants", "known_error": "In our test of r²SCAN near 300 K on 44 crystals that are bonded in three dimensions, it lay typically 13% above single crystals' measured values and 50% above polycrystals', and one in ten was off by a factor of 2."}, "notes": ["The crystal is taken as perfectly ordered, and any mixing of its elements on one kind of site, as in a solid solution, would usually lower the conductivity, and greatly if their masses differ widely.", "The conductivity is a mean over directions, for the perfect lattice as it is at 0 K, whether or not that survives to this temperature.", "The force constants were fitted to the forces in 70 randomly displaced supercells, with Born charges found by perturbation theory with r²SCAN.", "The strongest bonds set the cubic forces' share, which says little of a loosely held atom.", "The carriers' medians are weighted by the heat that each mode carries, and that of the free path needn't be the product of the other two. These medians follow whichever modes still carry the heat, so more scattering can raise them.", "Branches are counted from the lowest at each wavevector.", "The phonons' mesh has 270 wavevectors, and a listed mode's share of the heat is that of all its equivalent wavevectors together. The modes nearest Γ also stand for the longer waves that the mesh misses, so their shares, and those of the lowest frequencies, depend on the mesh.", "Tunnelling between branches is in the conductivity, and is left out of the shares of the heat and of the medians.", "The grains' walls are taken to scatter every phonon. The values by axis within one grain have the bulk crystal's tunnelling.", "An element's sites are numbered in the order in which the structure lists them.", "Wavevectors q are in the reciprocal axes of the conventional cell. After ≡ comes the shortest equivalent one.", "The remaining notes are on the crystal's structure and ground state.", "The gap in r²SCAN is typically 20 to 30% too narrow, by our tests."], "structure": {"cell": {"a": 8.642, "b": 10.806, "c": 5.269}, "sites": [["Lu", "4a", 0, 0.1023, 0], ["Lu", "8b", 0.192, 0.3947, 0.0486], ["Al", "4a", 0, 0.3049, 0.5818], ["O", "4a", 0, 0.2852, 0.2499], ["O", "4a", 0, 0.4572, 0.7091], ["O", "8b", 0.1553, 0.2367, 0.7508], ["O", "8b", 0.1609, 0.0178, 0.2749]], "relaxed_in": "r²SCAN", "starting_structure": "a calculated one from the Materials Project"}, "values": {"conductivity_W_per_m_K": 5.3, "conductivity_by_axis_W_per_m_K": {"a": 5.1, "b": 4.2, "c": 6.6}, "isotopically_pure_conductivity_W_per_m_K": 5.3, "conductivity_in_100_nm_grains_W_per_m_K": 3.4, "conductivity_by_axis_within_one_100_nm_grain_W_per_m_K": {"a": 3.2, "b": 2.8, "c": 4.3}, "frequency_below_which_heat_is_carried_in_100_nm_grains_cm-1": {"50%": 67, "90%": 287}, "percent_of_heat_by_the_lowest_three_branches_in_100_nm_grains": 62, "lattice_thermal_diffusivity_mm2_per_s": 2.1, "isochoric_heat_capacity_MJ_per_m3_K": 2.57, "heat_carriers": {"median_free_path_nm": 50, "median_speed_km_per_s": 2.7, "median_lifetime_ps": 16, "percent_of_heat_capacity_that_carries_half_the_heat": 0.58}, "frequency_below_which_heat_is_carried_cm-1": {"50%": 56, "90%": 180}, "percent_of_heat_by_frequency_cm-1": {"0 to 50": 43, "50 to 100": 38, "100 to 150": 7, "150 to 200": 3, "200 to 250": 2, "250 to 300": 1, "300 to 350": 1, "350 to 400": 1, "over 400": 4}, "percent_of_heat_by_branch": {"1": 18, "2": 30, "3": 27, "4": 5, "5": 1, "6": 1, "7 to 60": 18}, "modes_that_carry_the_most_heat": [{"branch": 3, "at": "q = (0, 0, 1/9)", "equivalent_wavevectors": 2, "frequency_cm-1": 43, "speed_km_per_s": 6.0, "lifetime_ps": 44, "percent_of_heat": 5.7}, {"branch": 3, "at": "q = (1/5, 0, 0)", "equivalent_wavevectors": 2, "frequency_cm-1": 45, "speed_km_per_s": 5.6, "lifetime_ps": 37, "percent_of_heat": 4.9}, {"branch": 3, "at": "q = (1/5, 0, 1/9)", "equivalent_wavevectors": 4, "frequency_cm-1": 57, "speed_km_per_s": 5.0, "lifetime_ps": 21, "percent_of_heat": 3.7}, {"branch": 3, "at": "q = (0, 1/3, 1/9)", "equivalent_wavevectors": 4, "frequency_cm-1": 67, "speed_km_per_s": 4.9, "lifetime_ps": 16, "percent_of_heat": 3.3}, {"branch": 2, "at": "q = (1/5, 0, 1/9)", "equivalent_wavevectors": 4, "frequency_cm-1": 36, "speed_km_per_s": 3.3, "lifetime_ps": 41, "percent_of_heat": 3.2}, {"branch": 3, "at": "q = (0, 1/3, 0)", "equivalent_wavevectors": 2, "frequency_cm-1": 57, "speed_km_per_s": 5.2, "lifetime_ps": 19, "percent_of_heat": 3.1}, {"branch": 2, "at": "q = (1/5, 1/3, 0)", "equivalent_wavevectors": 4, "frequency_cm-1": 41, "speed_km_per_s": 3.1, "lifetime_ps": 33, "percent_of_heat": 2.8}, {"branch": 2, "at": "q = (1/5, 1/3, 1/9)", "equivalent_wavevectors": 8, "frequency_cm-1": 45, "speed_km_per_s": 2.8, "lifetime_ps": 24, "percent_of_heat": 2.8}], "heat_capacity_weighted_anharmonic_linewidth_percent_of_frequency": 1.9, "cubic_forces_at_classical_thermal_displacements_percent_of_harmonic": 15, "four_phonon_percent_of_heat_carrying_phonons_scattering": 6, "tunnelling_percent_of_conductivity": 7}, "ground_state": {"method": "r²SCAN", "program": "dft", "energy_above_hull_meV_per_atom": 30, "magnetic_order": "none"}, "notes_on_the_results": {"notes": ["The conductivity would be 6% higher without four-phonon scattering, and unchanged in the relaxation-time approximation.", "Our own correction for the longest sound waves, which phono3py's mesh samples poorly, gives 17% of the conductivity.", "Tunnelling isn't calculated again for the mean values without four-phonon scattering, with one isotope of each element and in grains, but is held at 0.37 W/(m K).", "By the fitted force constants, the lowest optical mode at Γ is 76 cm⁻¹, with 91% of its kinetic energy on Lu (69% on Lu2 and 22% on Lu1); and the lowest mode of the waves that double the cell, at the zone-boundary point q = (1, 0, 0) ≡ (0, 1, 0), is 62 cm⁻¹, with 88% of its kinetic energy on Lu (85% on Lu2).", "A separate calculation of its harmonic spectrum, by frozen waves, found no imaginary mode at its own wavevectors."]}, "run_times": {"this_property": ["Drawing of randomly displaced supercells: 2 s on 4 vCPUs (AMD EPYC).", "r²SCAN single point, 68 runs: from 10 s (80 atoms, 4 k-points) to 53 s (100 atoms, 2×2×2 k-mesh) on 16 vCPUs (AMD EPYC), summing to 24 min.", "r²SCAN single point, 6 runs (60 atoms, 4 k-points): 22 to 31 s each on 4 vCPUs (AMD EPYC), summing to 2.7 min.", "r²SCAN DFPT permittivity and Born charges with their ground state (20 atoms, 48 k-points, further k-points of its own for the field's response): 24 s on 16 vCPUs (AMD EPYC).", "phono3py and FourPhonon, phonon Boltzmann transport with three-phonon scattering and randomly sampled four-phonon processes, after a fit of force constants to given forces (20 atoms, 270 three-phonon q-points): 7.0 min on 16 vCPUs (AMD EPYC).", "Together these used 8.5 vCPU-hours."]}}